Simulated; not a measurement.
{"formula": "Cu2Ge3O8", "space_group": "C2/m", "property": "magnetic ordering temperature, exchange couplings and magnons", "method": {"name": "r²SCAN+U (U = 3 eV on Cu) fit to collinear orders' energies, with a classical Monte Carlo", "program": "The DFT code and UppASD 6.0.2", "known_error": "Our tests had too few crystals with such spins to give its error."}, "notes": ["These values belong to the calculated collinear order, which may well not be the real one, and another order would have others.", "The couplings are from the energies of collinear orders, with the relaxed crystal held. 20 runs were made, in cells of up to 26 atoms. The k-meshes have 32 to 72 points.", "Without a U, this fit gave KCuF₃ five times its measured temperature, so with spins on Cu its temperatures may be far too high.", "The model leaves out anisotropy, which can hold a collinear order against a small gain.", "The Curie–Weiss temperature is much rougher than an ordering temperature, and can have the wrong sign where couplings compete.", "A coupling's neighbours are the number of such pairs that an atom of its first site has, on average.", "With the same couplings, quantum spins S would have mean-field and Curie–Weiss temperatures (S + 1)/S times as large as these classical ones.", "With a U the couplings and magnons may still be too strong. Classical spins order too low, which can hide that in the temperature.", "The remaining notes are on the crystal's structure and ground state.", "In our tests on ten oxides and oxychlorides of divalent Cu, the gap in r²SCAN with a U missed measured ones by 0.4 eV on average, and was from 1.0 too narrow to 0.4 too wide.", "r²SCAN+U can choose the wrong magnetic order, or give one to a crystal that really has none."], "caution": "Some of these results are doubtful; see the notes after them.", "structure": {"cell": {"a": 9.779, "b": 5.633, "c": 4.951, "beta": 101.01}, "sites": [["Cu", "4i", 0.281, 0, 0.9304], ["Ge", "2a", 0, 0, 0], ["Ge", "4h", 0, 0.2615, 0.5], ["O", "4i", 0.0964, 0, 0.3628], ["O", "4i", 0.3951, 0, 0.6077], ["O", "8j", 0.1164, 0.227, 0.8669]], "relaxed_in": "r²SCAN+U (U = 3 eV on Cu)", "starting_structure": "a calculated one from the Alexandria database"}, "values": {"neel_temperature_K": null, "mean_field_temperature_K": null, "curie_weiss_temperature_K": -10, "model_keeps_the_order": false, "magnon_bandwidth_meV": null, "mean_spins_with_what_they_induce_μB": {"Cu": 1.0}, "chief_couplings": [{"pair": "Cu–Cu", "distance_Å": 2.99, "neighbours": 2, "spins": "half opposed", "J_meV": -0.12}, {"pair": "Cu–Cu", "distance_Å": 4.21, "neighbours": 1, "spins": "parallel", "J_meV": -0.01}, {"pair": "Cu–Cu", "distance_Å": 5.64, "neighbours": 2, "spins": "opposed", "J_meV": -0.62}, {"pair": "Cu–Cu", "distance_Å": 5.64, "neighbours": 4, "spins": "half opposed", "J_meV": 0.07}, {"pair": "Cu–Cu", "distance_Å": 5.67, "neighbours": 1, "spins": "opposed", "J_meV": -1.29}, {"pair": "Cu–Cu", "distance_Å": 6.28, "neighbours": 1, "spins": "opposed", "J_meV": -0.04}, {"pair": "Cu–Cu", "distance_Å": 6.86, "neighbours": 4, "spins": "half opposed", "J_meV": -0.01}]}, "ground_state": {"method": "r²SCAN+U", "program": "dft", "energy_above_hull_meV_per_atom": 61, "magnetic_order": "antiferromagnetic"}, "notes_on_the_results": {"notes": ["They are fitted to E = −Σ J e·e over pairs of unit vectors, so a positive J favours parallel spins. There are 11 couplings, out to 7.5 Å, which take in those of longer bonds. Of the couplings, 4 are too small to tell from none, and taken as none. The fit has no separate term for 3 bonds within that reach. The fit misses the energies by 0.01 meV per spin, where those energies span 2.6 meV per spin. With only 7 of the couplings it misses by 0.03, so the others may be standing in for something else, and the results are rough.", "All of one atom's couplings add up to: Cu +2.56 meV. In such a sum each counts as positive where it favours this order. In the model, parallel spins lie 2.6 meV per spin above this order, with the structure held.", "Cooled in UppASD, the model ends in a spiral or canted state, 0.03 meV per spin below this order. That gain is 1.9% of the cooled state's energy. In that state the Cu–Cu pairs at 2.99 Å that are parallel in this order have a mean cosine of −0.05, and the Cu–Cu pairs at 5.64 Å that are opposed in this order have a mean cosine of −0.47.", "In a classical Monte Carlo (UppASD) the cooled state orders at 2.8 K, against 10 K in mean field. Since that state isn't the collinear order that was calculated, neither of its temperatures is given as a value. In one direction its order has next to no stiffness, since its layers or chains are hardly coupled or since couplings cancel, and a lone layer or chain of such spins never quite orders. So the Monte Carlo's figure is only an estimate: the temperature at which the order spreads across the finite sample that was simulated, or across one of its layers. Whether and where the real crystal orders would depend on its anisotropy and on quantum fluctuations, which are left out."]}, "run_times": {"this_property": ["r²SCAN+U single point, 7 runs (26 atoms, spin-polarised): from 9 s (32 k-points) to 23 s (36 k-points) on 16 vCPUs (AMD EPYC), summing to 89 s.", "r²SCAN+U single point, 13 runs (spin-polarised): from 11 s (13 atoms, 72 k-points) to 47 s (26 atoms, 36 k-points) on 4 vCPUs (AMD EPYC), summing to 5.2 min.", "UppASD, classical Heisenberg Monte Carlo temperature scan with the model's ground state (4 spins and 30 couplings per cell, supercells of some thousands of spins): 29 s on 16 vCPUs (Intel Xeon).", "Together these used 52 vCPU-minutes."]}}